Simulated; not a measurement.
{"material": "amorphous SiO₂/largely crystalline HfO₂ with an oxide layer of 50% Ag and 50% Lu, at 10.9×10¹⁴ cations/cm²", "family": "thinner and thicker dipole layers between amorphous silica and largely crystalline hafnia", "design": {"dopant": "Lu", "codopant": "Ag", "share": 50, "cations": 12}, "added_cations_1e14_per_cm2": {"Ag": 5.44, "Lu": 5.44}, "method": "Learned potentials made this structure. NEP89 quenched the two films, and PET-MAD relaxed them, and then, with every mass set to 25 u, melted the middle of the stack at 5000 K, held it at 3200 K for 4.5 ps, cooled it to 1400 K in 9 ps and then to 100 K, and relaxed it. r²SCAN at 500 eV (PAW, Γ point, dipole correction) then relaxed it for up to 12 steps, towards 0.12 eV/Å. Atoms tagged 0 stayed where the potentials put them, and those tagged 2 moved as one body. The undoped stacks' and crystalline oxides' values were calculated beforehand in the DFT code, with the same PAW files. A threshold shift is the vacuum step of a blank, which is the same stack with a layer of HfO₂, less this stack's. The blank's layer has as many cations as this one. What HSE06 adds to the blank is taken from a blank with eight. No cell was tested for whether bonds still join the silica to the hafnia.", "check_against_measurements": "At this dose the method failed its check. With La, Al and Y, mean shifts from the blank were 0.37 V off, where predicting no shift gives 0.29, though the three came out in the measured order. From the stack with no layer, which wasn't the check's zero, they were 0.20 V off. The measured values were interpolated or scaled from other doses, and the other elements and quantities are unchecked at this one. No measured shift was compared for Ag. No measured shift was compared for Lu.", "limits": "There is no silicon channel, gate metal or fixed charge, and the layer was put at the interface by hand. The potentials have no explicit long-range electrostatics. PET-MAD's energies favour large dipoles more than r²SCAN's do, so it probably exaggerates differences between layers. The slab's free faces can set its gap. The melt's height is fixed by an assumed volume for each oxide, which the added thickness mostly repeats.", "note": "This is one small glass. Its step scatters from glass to glass by 0.6 to 1.2 V, depending on the layer, so only the mean of many is a prediction. A state's shares are as the DFT code divides it among the atoms, and another division would give other shares.", "zero_of_the_shifts": "The blank only adds HfO₂ to HfO₂, which should shift nothing, yet its vacuum step lies 0.41 ± 0.05 V from that of the stack with no layer, for an unknown cause. So the zero of these shifts is unsure by about that much, and those from the blank were mostly more negative than the measured ones.", "threshold_shift_of_all_cells_V": {"mean": -1.001, "standard_error": 0.092, "cells": 122, "mean_from_the_stack_with_no_layer": -0.573}, "r2SCAN": {"vacuum_step_hafnia_less_silica_eV": -1.431, "slab_gap_eV": 1.809, "highest_filled_state_shares": {"O": 0.5, "Si": 0.01, "Hf": 0.0, "Ag": 0.45, "Lu": 0.03}, "lowest_empty_state_shares": {"O": 0.42, "Si": 0.03, "Hf": 0.02, "Ag": 0.44, "Lu": 0.09}, "threshold_shift_V": -0.006, "largest_force_left_eV_per_angstrom": 0.106, "dopants": {"Ag": {"effective_coordination_number": 2.85, "oxygen_bond_angstrom": 2.27, "share_of_its_oxygens_on_Si": 0.44, "share_of_its_oxygens_on_Hf": 0.44}, "Lu": {"effective_coordination_number": 5.0, "oxygen_bond_angstrom": 2.189, "share_of_its_oxygens_on_Si": 0.23, "share_of_its_oxygens_on_Hf": 0.69}}, "Si_O_Si_bridges": 45, "oxygens_on_one_Si": 6, "O_O_bonds": 0}, "structure_from_the_learned_potentials": {"cell_angstrom": [10.5, 10.5, 30.0], "elements": "O O O O Si O Si O O O O O Si O O Si Si Si O Si Si O O O Si O Si O O Si O O O Si O O O O O Si Si O O Si O O O O O Si Si O O O O O O Si Si O Si O O O Si Si O O Si O O Si O Hf Hf O O O O O O O O O O O O Hf O O Hf Hf O O O Hf Hf O O Hf O Hf Hf O Hf Hf Hf Hf O O Hf O Hf O O O O O O O O O O Hf O O O O Hf Hf Hf Hf O O O O Hf O Hf O O Hf O O O Ag Ag O Lu O O Ag Ag Lu Ag Lu O O O O Lu O O Lu Ag O O Lu", "tags": "010011110010000101000110111100010010000011101100100010111111000110101101212112222211122112221222111211121121112222121111211121222112122222212111111111111111111111111111", "positions_angstrom": [[7.958, 3.794, 7.723], [6.166, 8.449, 10.114], [5.118, 6.359, 5.423], [9.864, 5.05, 6.172], [2.886, 9.776, 9.624], [0.874, 3.001, 9.92], [4.377, 4.004, 10.41], [6.891, 9.683, 12.28], [9.252, 0.925, 7.874], [0.346, 1.408, 5.742], [5.894, 3.752, 9.772], [6.62, 9.999, 7.737], [1.799, 3.466, 8.686], [5.679, 4.941, 7.512], [5.818, 0.955, 5.564], [1.448, 8.103, 11.61], [1.825, 1.175, 6.419], [6.199, 8.243, 11.724], [1.164, 7.209, 6.63], [4.845, 2.131, 6.115], [5.746, 4.946, 5.879], [7.621, 0.496, 10.066], [7.12, 1.861, 12.359], [1.703, 10.051, 6.425], [3.695, 1.253, 11.517], [4.744, 7.818, 12.326], [8.322, 6.066, 12.061], [7.616, 4.589, 12.018], [5.318, 7.782, 7.753], [0.31, 5.913, 7.204], [3.46, 8.271, 6.078], [5.17, 0.666, 11.1], [8.858, 8.914, 8.904], [5.643, 9.071, 8.686], [2.707, 8.868, 10.938], [2.117, 8.838, 8.503], [7.311, 4.863, 5.414], [4.976, 3.59, 5.363], [1.847, 2.175, 7.707], [2.095, 8.552, 6.905], [9.561, 7.505, 9.524], [0.75, 1.564, 12.254], [10.322, 0.637, 15.816], [9.296, 1.217, 6.245], [9.415, 6.06, 13.245], [3.274, 3.935, 9.219], [4.357, 10.012, 9.004], [9.771, 6.56, 8.229], [8.694, 6.59, 10.553], [6.4, 3.652, 8.196], [5.002, 7.804, 6.153], [8.697, 2.614, 5.669], [0.406, 7.782, 10.4], [8.28, 0.032, 5.696], [10.205, 0.485, 10.15], [9.212, 2.757, 11.166], [4.327, 5.402, 11.278], [8.958, 0.049, 9.206], [8.201, 3.106, 12.355], [2.248, 6.804, 12.272], [6.719, 10.214, 6.1], [3.318, 1.574, 5.841], [5.481, 2.404, 7.625], [3.347, 0.7, 12.967], [0.1, 1.932, 10.88], [8.514, 4.124, 6.227], [2.69, 0.781, 10.267], [6.064, 8.851, 5.475], [6.722, 0.622, 11.404], [7.156, 7.158, 12.412], [1.253, 4.799, 7.936], [3.847, 6.411, 12.472], [6.338, 2.476, 22.814], [0.865, 9.552, 20.11], [7.803, 2.473, 24.206], [3.396, 4.384, 16.966], [10.068, 6.265, 18.568], [1.085, 5.976, 22.817], [1.085, 9.48, 22.813], [1.088, 2.479, 22.823], [9.061, 9.489, 22.616], [3.849, 7.73, 24.572], [7.652, 1.7, 20.289], [2.287, 9.542, 15.206], [7.862, 8.115, 17.509], [6.655, 4.222, 24.636], [3.812, 9.49, 22.617], [3.637, 2.696, 17.934], [2.423, 7.011, 16.786], [3.847, 4.228, 24.583], [5.225, 7.724, 23.107], [7.807, 5.973, 24.205], [1.497, 2.96, 18.792], [1.41, 7.729, 24.625], [9.063, 2.477, 22.624], [5.219, 0.726, 23.106], [7.804, 6.219, 18.126], [0.776, 9.776, 18.151], [7.936, 7.022, 20.206], [10.469, 0.729, 23.108], [2.55, 8.529, 19.674], [6.145, 9.281, 17.484], [7.898, 8.938, 20.707], [6.66, 7.724, 24.632], [4.655, 5.958, 20.134], [5.82, 2.44, 20.259], [7.808, 9.478, 24.202], [1.954, 2.314, 20.703], [0.138, 1.127, 20.856], [2.916, 5.535, 19.545], [2.557, 5.976, 24.202], [6.334, 9.475, 22.817], [2.556, 2.477, 24.211], [9.095, 4.228, 24.579], [0.117, 4.088, 20.967], [1.403, 0.726, 24.635], [2.472, 0.398, 20.56], [5.712, 6.163, 18.366], [3.74, 2.668, 19.931], [9.538, 1.871, 18.093], [9.094, 0.726, 24.581], [9.233, 9.73, 19.631], [5.492, 4.32, 20.971], [9.683, 5.924, 20.467], [6.652, 0.726, 24.631], [6.4, 9.389, 19.563], [3.845, 0.729, 24.579], [1.407, 4.23, 24.637], [10.472, 7.729, 23.104], [9.298, 2.603, 19.955], [0.768, 2.205, 16.717], [10.471, 4.226, 23.111], [8.402, 4.466, 19.533], [9.062, 5.979, 22.62], [9.099, 7.73, 24.573], [3.815, 5.974, 22.62], [2.556, 9.481, 24.201], [3.812, 2.481, 22.625], [5.219, 4.222, 23.111], [1.484, 2.499, 14.88], [6.336, 5.972, 22.82], [4.188, 9.566, 20.282], [4.988, 7.76, 20.99], [5.171, 0.724, 21.056], [5.006, 8.263, 16.208], [7.539, 3.116, 17.304], [4.312, 9.433, 14.224], [8.723, 3.125, 13.899], [9.407, 4.796, 15.003], [5.632, 2.535, 18.26], [3.926, 2.87, 11.487], [1.505, 7.475, 14.688], [7.998, 1.445, 15.104], [2.627, 9.286, 17.224], [9.118, 9.282, 12.623], [4.299, 6.244, 16.22], [7.903, 5.223, 16.409], [4.371, 10.006, 18.294], [3.996, 5.852, 13.998], [10.476, 7.788, 21.007], [1.406, 0.569, 13.974], [2.605, 1.299, 17.046], [0.283, 4.22, 16.51], [9.255, 10.236, 17.484], [2.709, 4.057, 14.248], [0.713, 8.925, 12.796], [7.229, 0.18, 16.668], [1.518, 5.41, 17.923]]}, "structure_after_r2SCAN": {"cell_angstrom": [10.5, 10.5, 30.0], "elements": "O O O O Si O Si O O O O O Si O O Si Si Si O Si Si O O O Si O Si O O Si O O O Si O O O O O Si Si O O Si O O O O O Si Si O O O O O O Si Si O Si O O O Si Si O O Si O O Si O Hf Hf O O O O O O O O O O O O Hf O O Hf Hf O O O Hf Hf O O Hf O Hf Hf O Hf Hf Hf Hf O O Hf O Hf O O O O O O O O O O Hf O O O O Hf Hf Hf Hf O O O O Hf O Hf O O Hf O O O Ag Ag O Lu O O Ag Ag Lu Ag Lu O O O O Lu O O Lu Ag O O Lu", "tags": "010011110010000101000110111100010010000011101100100010111111000110101101212112222211122112221222111211121121112222121111211121222112122222212111111111111111111111111111", "positions_angstrom": [[7.958, 3.794, 7.723], [6.225, 8.481, 10.085], [5.118, 6.359, 5.423], [9.864, 5.05, 6.172], [2.872, 9.814, 9.61], [0.92, 3.01, 9.939], [4.381, 4.058, 10.336], [6.831, 9.761, 12.25], [9.252, 0.925, 7.874], [0.346, 1.408, 5.742], [5.909, 3.763, 9.761], [6.62, 9.999, 7.737], [1.799, 3.466, 8.686], [5.679, 4.941, 7.512], [5.818, 0.955, 5.564], [1.4, 8.126, 11.582], [1.825, 1.175, 6.419], [6.2, 8.301, 11.693], [1.164, 7.209, 6.63], [4.845, 2.131, 6.115], [5.746, 4.946, 5.879], [7.671, 0.503, 10.055], [7.145, 1.934, 12.294], [1.703, 10.051, 6.425], [3.748, 1.343, 11.412], [4.72, 7.888, 12.196], [8.294, 6.128, 11.984], [7.603, 4.648, 11.922], [5.318, 7.782, 7.753], [0.31, 5.913, 7.204], [3.46, 8.271, 6.078], [5.222, 0.813, 10.946], [8.858, 8.914, 8.904], [5.643, 9.071, 8.686], [2.626, 8.961, 10.942], [2.117, 8.838, 8.503], [7.311, 4.863, 5.414], [4.976, 3.59, 5.363], [1.847, 2.175, 7.707], [2.095, 8.552, 6.905], [9.539, 7.514, 9.501], [0.644, 1.526, 12.213], [10.548, 0.629, 15.54], [9.296, 1.217, 6.245], [9.476, 6.142, 13.064], [3.296, 3.937, 9.14], [4.357, 10.012, 9.004], [9.771, 6.56, 8.229], [8.588, 6.648, 10.472], [6.4, 3.652, 8.196], [5.002, 7.804, 6.153], [8.697, 2.614, 5.669], [0.377, 7.75, 10.383], [8.28, 0.032, 5.696], [10.262, 0.468, 10.08], [9.182, 2.774, 10.977], [4.324, 5.5, 11.107], [8.981, 0.036, 9.193], [8.23, 3.173, 12.2], [2.249, 6.832, 12.19], [6.719, 10.214, 6.1], [3.318, 1.574, 5.841], [5.481, 2.404, 7.625], [3.447, 0.766, 12.857], [0.08, 1.926, 10.817], [8.514, 4.124, 6.227], [2.717, 0.849, 10.199], [6.064, 8.851, 5.475], [6.739, 0.687, 11.351], [7.153, 7.226, 12.416], [1.253, 4.799, 7.936], [3.862, 6.479, 12.327], [6.74, 2.659, 22.394], [1.218, 9.705, 19.759], [8.205, 2.657, 23.786], [3.737, 4.387, 16.669], [10.39, 6.382, 18.166], [1.487, 6.16, 22.397], [1.488, 9.664, 22.393], [1.49, 2.663, 22.403], [9.463, 9.673, 22.196], [4.251, 7.913, 24.152], [7.979, 1.842, 19.967], [2.458, 9.394, 14.904], [8.16, 8.192, 17.183], [7.057, 4.405, 24.216], [4.214, 9.674, 22.197], [3.988, 2.641, 17.494], [2.774, 7.026, 16.596], [4.25, 4.411, 24.163], [5.627, 7.908, 22.687], [8.21, 6.156, 23.785], [1.839, 3.0, 18.376], [1.812, 7.912, 24.206], [9.466, 2.66, 22.204], [5.621, 0.91, 22.686], [8.032, 6.294, 17.829], [1.078, 9.898, 17.815], [8.296, 7.2, 19.855], [10.871, 0.912, 22.688], [2.915, 8.685, 19.318], [6.43, 9.353, 17.102], [8.169, 9.108, 20.351], [7.063, 7.907, 24.212], [4.834, 6.115, 19.848], [6.163, 2.618, 19.824], [8.21, 9.661, 23.782], [2.319, 2.487, 20.287], [0.498, 1.283, 20.479], [3.088, 5.595, 19.35], [2.96, 6.16, 23.782], [6.737, 9.659, 22.397], [2.958, 2.661, 23.791], [9.497, 4.411, 24.16], [0.483, 4.246, 20.545], [1.806, 0.91, 24.215], [2.832, 0.57, 20.167], [5.944, 6.293, 18.067], [4.098, 2.789, 19.482], [9.794, 1.935, 17.788], [9.497, 0.909, 24.161], [9.561, 9.86, 19.332], [5.803, 4.495, 20.557], [10.048, 6.102, 20.058], [7.054, 0.91, 24.212], [6.723, 9.559, 19.159], [4.248, 0.912, 24.159], [1.809, 4.414, 24.217], [10.875, 7.912, 22.684], [9.61, 2.742, 19.622], [1.004, 2.229, 16.437], [10.874, 4.409, 22.692], [8.701, 4.609, 19.187], [9.464, 6.162, 22.2], [9.502, 7.914, 24.153], [4.217, 6.157, 22.2], [2.958, 9.664, 23.781], [4.214, 2.664, 22.205], [5.622, 4.406, 22.691], [1.556, 2.558, 14.572], [6.738, 6.155, 22.4], [4.548, 9.75, 19.88], [5.363, 7.939, 20.592], [5.542, 0.903, 20.643], [5.302, 8.306, 15.852], [7.91, 3.115, 16.841], [4.611, 9.752, 14.152], [8.889, 3.217, 13.676], [9.672, 4.835, 14.763], [5.989, 2.574, 17.833], [3.917, 2.963, 11.44], [1.586, 7.34, 14.597], [8.305, 1.383, 14.704], [2.917, 9.321, 16.91], [9.058, 9.334, 12.75], [4.616, 6.281, 15.958], [8.13, 5.312, 16.118], [4.682, 10.18, 17.88], [4.11, 5.869, 13.809], [10.908, 7.919, 20.603], [1.499, 0.495, 13.814], [2.862, 1.298, 16.6], [0.516, 4.248, 16.287], [9.51, 10.237, 17.189], [2.779, 4.136, 14.05], [0.655, 8.942, 12.758], [7.515, 0.215, 16.287], [1.825, 5.393, 17.617]]}, "run_times": ["melt and quench of 2 cells with the learned potential PET-MAD, 64 runs (168 atoms): 2,308 to 5,326 s each on 4 vCPUs (AMD EPYC, Intel Xeon).", "r²SCAN relaxation, 125 runs (168 atoms): 147 to 1,434 s each on 16 vCPUs (AMD EPYC, Intel Xeon).", "HSE06 single point, 4 runs (168 atoms): 546 to 1,213 s each on 16 vCPUs (AMD EPYC, Intel Xeon)."]}